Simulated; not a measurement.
{"formula": "MgO", "space_group": "Fm-3m", "property": "sound speeds, the Debye temperature, and rough estimates of the thermal conductivity", "method": {"name": "Christoffel's equation for sound, starting from the crystal as relaxed in PBE", "program": "dft", "run_in": "PBE", "by_quantity": ["Debye temperature, longitudinal speed of sound, transverse speed of sound: PBE, from the elastic constants"], "in_general": "The elastic constants, from strained cells in the ground state's own method, give the speeds and the Debye temperature. Cahill's model gives the conductivity of a glass, and Slack's formula a rough one for the crystal, with no scattering calculated and the anharmonicity guessed from Poisson's ratio. In our test on 51 measured crystals, with r²SCAN's elastic constants, Slack's was typically off by a factor of 2.6, either way. The ground state's own program gives the stresses. Our own scripts fit the elastic constants to them, and apply the published formulas."}, "values": {"longitudinal_sound_speed_of_a_polycrystal_in_km/s": 9.38, "shear_sound_speed_of_a_polycrystal_in_km/s": 5.81, "Debye_mean_of_the_sound_speeds_in_km/s": 6.37, "highest_sound_speed_in_any_direction_in_km/s": 9.86, "lowest_sound_speed_in_any_direction_in_km/s": 5.05, "acoustic_impedance_of_a_polycrystal_in_MRayl": 32.6, "Debye_temperature_from_the_elastic_constants_in_K": 892, "least_lattice_thermal_conductivity_at_300_K_by_Cahill's_model_in_W/(m_K)": 1.68, "lattice_thermal_conductivity_at_300_K_by_Slack's_formula_in_W/(m_K)": 136.8}, "structure": {"cell": {"a": 4.254}, "sites": [["Mg", "4a", 0, 0, 0], ["O", "4b", 0.5, 0.5, 0.5]], "relaxed_in": "PBE", "starting_structure": "a measured one from the Crystallography Open Database"}, "notes_on_the_results": {"notes": ["Sound, from the elastic constants by the DFT code's PBE: in a polycrystal 9.38 km/s lengthwise and 5.81 in shear, from a bulk modulus of 149 GPa, a shear modulus of 117 GPa and a density of 3.48 g/cm³. Its acoustic impedance is 32.6 MRayl.", "The three waves' speeds in km/s are 8.78, 6.38 and 6.38 along a. Over all directions they range from 5.05 to 9.86.", "Debye temperature: 892 K, from a mean speed of 6.37 km/s, which is over the single crystal's directions and weights the slowest waves most.", "Cahill's model gives 1.68 W/(m K) at 300 K for the conductivity that its lattice would have as a glass, which is roughly the least that it could have.", "Slack's formula gives 140 W/(m K) at 300 K, for 2 atoms in the primitive cell and a Grüneisen parameter of 1.24, which is only guessed from Poisson's ratio, 0.19. No scattering of phonons was calculated."]}, "run_times": {"this_calculation": ["PBE relaxation in a fixed cell for the elastic constants, 2 runs (2 atoms, 10×10×10 k-mesh, 1 step): 3 s each on 4 vCPUs (Intel Xeon)."]}}